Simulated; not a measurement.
{"formula": "DyCoGa5", "space_group": "P4/mmm", "property": "relaxed structure and formation energy", "method": {"name": "r²SCAN", "program": "our DFT code", "known_error": "On compounds of trivalent lanthanides with 4f in the core in our tests, it missed measured volumes by 1.5% and five formation enthalpies by 0.1 eV per atom on average. Its competing phases and elements may have used one too. Put on one zero, their energies agreed within 0.13 meV per atom in nine of ten, but about one magnetic run in fifty ended in another state."}, "notes": ["A learned potential took the relaxation's first steps, and DFT finished it. No distortion of lower symmetry was looked for, except any that an order of spins or orbitals brings, so the crystal may be unstable against one.", "The hull is built from a list of measured and predicted phases of these elements, in the same method. Most of those were relaxed by a learned potential and then loosely by DFT, which in a few left the potential's cell as it was.", "The states at the Fermi level are averaged over about 0.1 eV.", "A label such as Ga1 counts that element's sites, in the structure's order.", "Our list of phases has no other structure of this formula, so none was compared.", "Dy is calculated as trivalent, with its 4f electrons held in the core, so their moment and levels are left out. Its PAW file is pslibrary's, regenerated with an added f projector that was set by agreement with VASP.", "Holding 4f in the core leaves false steps in formation energy from one lanthanide to the next. The energy above the hull mostly cancels these steps. r²SCAN puts the magnetic metals Cr, Fe and Co too low in energy beside many of their compounds, so one that has been made can seem unstable, most of all where that element is among its competing phases. In our tests, the formation energies of CoSb, Co₂P, Zr₂Co, HfCo₂, FeGe, FeSi and Cr₃Si lay about 0.1 to 0.2 eV per atom above measured ones, but those of Pt's alloys with Cr or Fe (CrPt₃, FePt, FePt₃ and Fe₃Pt) lay about as far below. A frozen 4f shell overstates the lanthanides' contraction. In our r²SCAN tests against measured cells, insulators' volumes were typically 2% too large with Pr or Nd and 1 to 2% too small with Dy to Tm, against 0.5% too large with Y, La or Lu."], "structure": {"cell": {"a": 4.177, "c": 6.746}, "sites": [["Dy", "1a", 0, 0, 0], ["Co", "1b", 0, 0, 0.5], ["Ga", "1c", 0.5, 0.5, 0], ["Ga", "4i", 0, 0.5, 0.3117]], "relaxed_in": "r²SCAN", "before_relaxation": {"source": "a calculated one from the Materials Project", "space_group": "P4/mmm", "cell": {"a": 4.172, "c": 6.756}, "sites": [["Dy", "1a", 0, 0, 0], ["Co", "1b", 0, 0, 0.5], ["Ga", "1c", 0.5, 0.5, 0], ["Ga", "4i", 0, 0.5, 0.3116]]}}, "values": {"formation_energy_eV_per_atom": -0.463, "energy_above_hull_meV_per_atom": 0, "band_gap_eV": 0.0, "states_at_fermi_level_per_eV_per_atom": 0.25, "unenhanced_sommerfeld_coefficient_mJ_per_K2_per_mol_of_atoms": 0.59, "density_g_per_cm3": 8.04, "volume_Å3_per_atom": 16.82, "magnetic_order_without_4f_moments": "none", "dimensions_of_bonding": 3, "is_polar": false, "nearest_neighbours_Å": {"Co–Ga": 2.44, "Dy–Ga": 2.95}, "neighbours": {"Dy": "12 Ga (4 at 2.95 and 8 at 2.96 Å)", "Co": "8 Ga at 2.44 Å [cube]", "Ga1": "4 Dy at 2.95 Å and 8 Ga at 2.96 Å [cuboctahedron]", "Ga2": "2 Co at 2.44 Å, 7 Ga (1 at 2.54, 4 at 2.95 and 2 at 2.96 Å) and 2 Dy at 2.96 Å"}, "shortest_distances_of_other_pairs_Å": {"Dy–Co": 3.37}, "lowest_mixture_of_other_formulas": [{"formula": "Dy4Co3Ga16", "space_group": "P4/mmm", "share_of_atoms": 0.821, "formation_energy_eV_per_atom": -0.525, "structure_is_from": "the Materials Project"}, {"formula": "CoGa3", "space_group": "P4_2/mnm", "share_of_atoms": 0.143, "formation_energy_eV_per_atom": -0.187, "structure_is_from": "the Materials Project"}, {"formula": "Ga", "share_of_atoms": 0.036}], "energy_above_that_mixture_meV_per_atom": -4}, "notes_on_the_results": {"notes": ["The formation energy is relative to hcp Dy (taken without spin, though weak 5d moments would lower it by about 20 meV per atom), ferromagnetic fcc Co (lower in r²SCAN than its usual form) and α-Ga.", "The relaxed crystal is itself among the listed phases, one from the Materials Project, and the Materials Project or the COD lists a sample in its space group.", "No lower state came from starting with parallel or opposed spins."]}, "run_times": {"relaxation_and_ground_state": ["Our DFT code, r²SCAN single point, 10 runs: from 8 s (7 atoms, 294 k-points, light settings) to 29 s (14 atoms, 144 k-points, spin-polarised, light settings) on 4 vCPUs (AMD EPYC), summing to 2.5 min.", "Our DFT code, r²SCAN relaxation (7 atoms, 300 k-points, 5 steps): 17 s on 4 vCPUs (AMD EPYC).", "Our DFT code, r²SCAN single point with band energies (7 atoms, 384 k-points, bands at 186 k-points): 16 s on 4 vCPUs (AMD EPYC).", "Together these used 12 vCPU-minutes."]}}